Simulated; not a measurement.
{"formula": "W3Mo", "space_group": "Cmmm", "property": "electric field gradients and quadrupole couplings", "method": {"name": "r²SCAN", "program": "dft", "known_error": "In our tests on 74 crystals, 83 quadrupole couplings of various elements lay typically 10% from the measured ones, and within 25% four times in five, though small ones can be far off."}, "notes": ["The gradients are for atoms at rest. Vzz is the tensor's principal value of largest size. A coupling is the size of eQVzz/h, for the isotope's tabulated quadrupole moment Q (Stone, IAEA, INDC(NDS)-0833, 2021). A site's number counts its element's sites in the structure's order.", "Spin–orbit coupling is left out, which can move the gradients at and beside W. In our tests it moved some heavy elements' by next to nothing, and Bi's in Bi₂Se₃ by over half.", "We haven't compared a gradient at W1 and W2 with measurement, so the known error doesn't cover it."], "caution": "Some of these results are doubtful; see the notes after them.", "structure": {"cell": {"a": 3.164, "b": 4.476, "c": 8.95}, "sites": [["W", "2a", 0, 0, 0], ["W", "4l", 0, 0.5, 0.2504], ["Mo", "2d", 0, 0, 0.5]], "relaxed_in": "r²SCAN", "starting_structure": "a calculated one from the Alexandria database"}, "values": {"sites": {"W1": {"Vzz_1e21_V_per_m2": -1.26, "asymmetry": 0.22}, "W2": {"Vzz_1e21_V_per_m2": 2.08, "asymmetry": 0.68}, "Mo": {"Vzz_1e21_V_per_m2": -1.18, "asymmetry": 0.99, "isotope": "95Mo", "quadrupole_coupling_size_MHz": 0.628, "highest_NQR_line_MHz": 0.166}}}, "ground_state": {"method": "r²SCAN", "program": "dft", "energy_above_hull_meV_per_atom": 5, "magnetic_order": "none"}, "notes_on_the_results": {"notes": ["By Löwdin's projections, Mo's d orbitals hold 5.25 electrons, and dxy + dx²−y² − (dxz + dyz)/2 − dz² is −0.02, with z along the axis of Vzz. These counts move charge from anions to cations, so they compare only between sites with like neighbours, and to about 0.03 electron. A positive imbalance makes Vzz more positive, but uneven p orbitals, which aren't counted, often outweigh it.", "At W1 and W2, a coarser mesh of k-points may change the gradient by up to a quarter, or by 0.04 × 10²¹ V/m² where it is small.", "Where the asymmetry is near 1, Vzz's sign and axis say little."]}, "run_times": {"this_property": ["r²SCAN single point with electric field gradients, 2 runs (4 atoms): 10 s (6,480 k-points) and 26 s (15,552 k-points) on 16 vCPUs (AMD EPYC).", "r²SCAN single point (4 atoms, 3,456 k-points): 27 s on 4 vCPUs (AMD EPYC).", "Together these used 11 vCPU-minutes."]}}